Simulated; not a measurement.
{"formula": "Sr6As2PN", "space_group": "P2_1/c", "property": "effective masses", "method": {"name": "r²SCAN+rVV10 without spin–orbit coupling or phonons, as the bare bands' conductivity masses, averaged over each edge's carriers at 300 K", "program": "The DFT code and BoltzTraP2 26.3.1", "known_error": "In our tests against HSE06 with spin–orbit coupling, r²SCAN's mean masses were 8% off for the electrons of 12 semiconductors and 13% off for the holes of nine, which were mostly too light."}, "notes": ["A carrier's mass is the harmonic mean over directions.", "The distance to the next band is the least at one k-point, among the states within 0.1 eV of the edge.", "The remaining notes are on the crystal's structure and ground state.", "The gap in r²SCAN+rVV10 is typically 20 to 30% too narrow, by our tests."], "values": {"electron_mass_mₑ": 0.22, "electron_masses_by_direction_mₑ": {"along b": 0.2, "at 14° from a": 0.22, "at 14° from the normal to the ab plane": 0.26}, "electron_density_of_states_mass_mₑ": 0.21, "effective_density_of_conduction_states_at_300_K_per_cm3": 2.5e+18, "conduction_bottom_at": "Γ", "distance_to_the_next_conduction_band_eV": 0.55, "hole_mass_mₑ": 2.3, "hole_masses_by_direction_mₑ": {"at 2° from the normal to the ab plane": 1.4, "along b": 3.2, "at 2° from a": 3.4}, "hole_density_of_states_mass_mₑ": 4.4, "effective_density_of_valence_states_at_300_K_per_cm3": 2.3e+20, "valence_top_at": "Γ", "distance_to_the_next_valence_band_eV": 0.0}, "structure": {"cell": {"a": 7.318, "b": 7.755, "c": 12.783, "beta": 124.82}, "sites": [["Sr", "4e", 0.1521, 0.0492, 0.2658], ["Sr", "4e", 0.264, 0.6802, 0.0559], ["Sr", "4e", 0.385, 0.2084, 0.0612], ["As", "4e", 0.2698, 0.0694, 0.7492], ["P", "2a", 0, 0, 0], ["N", "2d", 0.5, 0, 0.5]], "relaxed_in": "r²SCAN+rVV10", "starting_structure": "a calculated one from the Alexandria database"}, "ground_state": {"method": "r²SCAN+rVV10", "program": "dft", "energy_above_hull_meV_per_atom": 41, "magnetic_order": "none"}, "run_times": {"this_property": ["r²SCAN+rVV10 single point with band energies, 6 runs (20 atoms, 24 k-points): from 14 s (bands at 33 k-points) to 41 s (bands at 320 k-points) on 16 vCPUs (AMD EPYC), summing to 3.0 min.", "BoltzTraP2, band interpolation and Boltzmann transport (20 atoms, 7 bands, 626 irreducible k-points): 16 s on 4 vCPUs (Intel Xeon).", "Together these used 49 vCPU-minutes."]}}